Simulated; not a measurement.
{"formula": "MgZnSi", "space_group": "F-43m", "property": "Bader charges", "method": {"name": "r²SCAN, with Bader's analysis of the density", "program": "our DFT code", "known_error": "In our tests on over 100 crystals, our DFT code's and VASP's mean charges of an element differed by 0.01 e in the median, and by about 0.3 e at most, in perchlorates, where our DFT code's match a calculation with all the electrons."}, "notes": ["A Bader charge is not an oxidation state: in a salt it's usually smaller, and in an alloy it also counts how the atoms share the space.", "Our own script averages the atoms' charges, and gives any maximum of the density on a bond between two like atoms of a non-metal or metalloid to those atoms.", "Electrons between the atoms, as in an electride, count as an atom's unless the density has a maximum there."], "structure": {"cell": {"a": 6.061}, "sites": [["Mg", "4a", 0, 0, 0], ["Zn", "4b", 0.5, 0.5, 0.5], ["Si", "4c", 0.25, 0.25, 0.25]], "relaxed_in": "r²SCAN", "starting_structure": "a calculated one from the Alexandria database"}, "values": {"mean_charges_e": {"Mg": 1.6, "Zn": 0.09, "Si": -1.69}, "mean_basin_volumes_Å3": {"Mg": 6.3, "Zn": 18.6, "Si": 30.8}}, "ground_state": {"method": "r²SCAN", "program": "our DFT code", "energy_above_hull_meV_per_atom": 80, "magnetic_order": "none"}, "run_times": {"this_property": ["Our DFT code, r²SCAN single point with Bader charges (3 atoms, 16×16×16 k-mesh): 13 s on 4 vCPUs (Intel Xeon)."]}}